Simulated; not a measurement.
{"formula": "HfZrO4", "space_group": "P2_1", "property": "vacancy", "of": {"defect": "Zr vacancy", "charge": 0}, "method": {"name": "r²SCAN supercell, relaxed in a fixed cell", "program": "dft", "known_error": "In 25 pure metals the vacancy's energy was 0.3 eV from the measured one on average and up to 1.1 eV off, and five vacancies other than O's in compounds with a gap were 0.2 to 1.1 eV too low; no alloy or metallic compound was checked, and of magnetic compounds only two oxides, whose O vacancies were 0.3 and 0.9 eV too high."}, "notes": ["Those differ slightly, which adds to the error of any difference between the runs, and can by itself fail a check.", "It is in a supercell of 96 atoms that repeats every 10.5 Å.", "In the compound the chemical potential of Zr is at most its element's, and wherever it is lower, the vacancy costs less by as much.", "Only the neutral defect was calculated, though in a crystal with a gap a charged one may cost less.", "The values leave out spin–orbit coupling.", "The remaining notes are on the crystal's structure and ground state.", "The gap in r²SCAN is typically 20 to 30% too narrow, by our tests."], "caution": "Some of these results are doubtful; see the notes after them.", "values": {"formation_energy_with_its_atom_put_in_its_element_eV": 15.59, "element_as": "ω-Zr (space group P6/mmm, lower in r²SCAN than its usual form)", "change_of_net_moment_muB": 0.0}, "structure": {"cell": {"a": 5.051, "b": 5.078, "c": 5.267, "beta": 90.03}, "sites": [["Hf", "2a", 0.2324, 0, 0.032], ["Zr", "2a", 0.2341, 0.5011, 0.4687], ["O", "2a", 0.0367, 0.2498, 0.7327], ["O", "2a", 0.0386, 0.7501, 0.7709], ["O", "2a", 0.428, 0.1387, 0.3662], ["O", "2a", 0.4338, 0.6433, 0.133]], "relaxed_in": "r²SCAN", "starting_structure": "an ordered model of a disordered alloy, made by putting other elements into a structure from the Materials Project or the Crystallography Open Database and relaxing it with the learned potential PET-OMat"}, "ground_state": {"method": "r²SCAN", "program": "dft", "energy_above_hull_meV_per_atom": 19, "magnetic_order": "none"}, "notes_on_the_results": {"notes": ["With no atom moved, it would take 19.93 eV in a run without spin, and perhaps far less with spin.", "Relaxing moves the nearest atoms: 7 O by between 1.17 Å inwards and 0.28 Å outwards. That counts only the distance from the site, and the whole move is up to 2.16 Å. The distances that shorten by 0.4 Å or more, to under 3.6 Å, are 1 O–O from 2.99 to 1.44 Å, 1 O–O from 3.39 to 1.45 Å, 1 O–Zr from 5.23 to 3.12 Å, 1 Hf–O from 4.23 to 3.20 Å, 1 Hf–O from 4.85 to 3.20 Å, 1 Hf–O from 4.48 to 3.52 Å and 4 more, which may include new bonds.", "The crystal's gap in r²SCAN is 4.59 eV, and the vacancy leaves 2.0 empty states in it, about 4.1 eV above the valence band. Further empty levels lie down to about 0.1 eV under the conduction band, and its filled levels lie up to about 0.2 eV above the valence band.", "A learned potential (PET-OMat) gave DFT its first guess. It also pushed the atoms around this vacancy to look for other minima, and found 18 low ones, of which DFT took the five lowest. One of those led DFT to the form that counts. Such a search can miss a still lower one. Six further starting structures for DFT had a new bond or two between the vacancy's anions. Those gave no clearly lower form. Also relaxed: the same site from another pushed guess, 0.12 eV higher (its largest move is O's 1.99 Å, its shortest new contact is O–O at 1.44 Å and its highest filled level lies about 0.6 eV above the valence band); the same site from another pushed guess, 0.17 eV higher (its largest move is O's 1.14 Å and its shortest new contact is O–O at 1.33 Å); the same site from a starting structure with bonded anions, 0.26 eV higher (its largest move is O's 1.05 Å and its shortest new contact is O–O at 1.22 Å); the same site from another pushed guess, 0.63 eV higher; the same site from another pushed guess, 0.70 eV higher; the same site from a starting structure with bonded anions, 1.23 eV higher; the same site from the undistorted crystal, 1.47 eV higher; the same site from a starting structure with bonded anions, 1.61 eV higher; the same site from a starting structure with bonded anions, 1.67 eV higher; the same site from a starting structure with bonded anions, 2.42 eV higher; the same site from a starting structure with bonded anions, 2.67 eV higher."]}, "run_times": {"this_property": ["The learned potential PET-OMat, relaxations of a supercell with a vacancy (95 atoms, 1 defect position): 83 s on 16 vCPUs (Intel Xeon).", "r²SCAN relaxation in a fixed cell, 19 runs (6 k-points): from 40 s (96 atoms, 6 steps) to 3.9 min (95 atoms, spin-polarised, 10 steps) on 16 vCPUs (AMD EPYC), summing to 44 min.", "r²SCAN single point, 31 runs (95 atoms): from 33 s (6 k-points) to 89 s (6 k-points, spin-polarised) on 16 vCPUs (AMD EPYC), summing to 34 min.", "r²SCAN single point, 2 runs (12 atoms): 8 s (48 k-points) and 15 s (160 k-points) on 4 vCPUs (AMD EPYC).", "r²SCAN single point, 4 runs (95 atoms, 6 k-points, spin-polarised): 3.7 to 5.2 min each on 16 vCPUs (AMD EPYC), summing to 17 min.", "Together these used 26 vCPU-hours.", "Its runs, timed or not, include those on the perfect crystal, but not any shared ones behind its element's energy."]}}